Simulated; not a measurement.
{"formula": "YS", "space_group": "Fm-3m", "property": "the elastic constants, and the bulk, shear and Young's moduli", "method": {"name": "small strains, starting from the crystal as relaxed in PBE+D3", "program": "our DFT code", "run_in": "PBE+D3", "as_run": ["Our DFT code strained the relaxed crystal, in PBE+D3."], "in_general": "The cell is strained slightly along each independent direction, its atoms are relaxed, and the elastic constants are read from the stresses, in the ground state's own method and magnetic order. The moduli are Hill's means for a dense polycrystal at 0 K. They say how a perfect crystal gives at first, and nothing of when it yields or breaks. Our DFT code, VASP or ABINIT gives the forces and stresses, and our own scripts fit the constants to them. Outside our DFT code they also relax the atoms, and they correct VASP's stress for its cutoff."}, "notes": ["Our DFT code strained the relaxed crystal, in PBE+D3."], "caution": "Some of these results are doubtful; see the notes after them.", "values": {"bulk_modulus_in_GPa": 102, "shear_modulus_in_GPa": 47, "Young's_modulus_in_GPa": 123}, "structure": {"cell": {"a": 5.467}, "sites": [["Y", "4a", 0, 0, 0], ["S", "4b", 0.5, 0.5, 0.5]], "relaxed_in": "PBE+D3", "starting_structure": "a measured one from the Crystallography Open Database"}, "notes_on_the_results": {"notes": ["Elastic constants in GPa (atoms relaxed under strains of about 2%): C₁₁ = 259, C₁₂ = 23.9, C₄₄ = 22.8.", "A polycrystal, by Hill's mean: bulk modulus 102 GPa, shear modulus 47.2 GPa, Young's modulus 123 GPa, Poisson's ratio 0.30. The crystal is so anisotropic that the mean is only a rough guide, since Reuss's and Voigt's bounds put the shear modulus between 33.7 and 60.6 GPa."]}, "run_times": {"this_calculation": ["Our DFT code, PBE+D3 relaxation in a fixed cell for the elastic constants, 2 runs (2 atoms, 21×21×21 k-mesh, 1 step): 8 s each on 16 vCPUs (AMD EPYC)."]}}